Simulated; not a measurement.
{"formula": "La4CrOSe6", "space_group": "Pmn2_1", "property": "orbital make-up of the electronic states", "method": {"name": "r²SCAN, with Löwdin's projections of the states", "program": "our DFT code", "known_error": "In our tests on 61 crystals, our DFT code and VASP agreed within 0.05 eV on a centre and 1 point on a share nine times in ten, but another choice of orbitals often changes a share by 10 to 60% of itself, and typically moves a centre by 0.1 eV, or by 0.3 for an early metal's d and 0.7 for a metal's p."}, "notes": ["Our DFT code projects the states on free atoms' orbitals, made orthogonal by Löwdin's method, and our own script averages over energy, so counts and shares are approximate.", "A shell's centre is the mean energy of the middle 80% of its filled states, over all its element's atoms, and its marks are the means around their 10% and 90% points. Its count includes its share of the bonds, so a formally empty shell has one too.", "What a shell has below the lowest energy that is counted, as in the 2s bands of N, O and F, is left out, so its count can be short.", "Energies are from the valence-band top, and states are counted down to −12 eV. A shell may have gaps between its marks, so its centre is a mean and needn't be a level. Weight in a distant band can pull a mark far out, and the centre too.", "The shares of the highest filled and the lowest empty state are means over any states that are degenerate with them. Those within 0.3 eV can differ, since a flatter band nearby can outweigh that state.", "The rest of the states lies in shells that aren't named, such as most elements' outer s, or in no orbital, as between the atoms. Most metals' empty p shells aren't projected on, so their neighbours' counts and shares take in part of that weight.", "The d shell of La is wide enough to take in part of the neighbours' states, so its weight in the filled states can be too high.", "The f shell of La is empty in the free atom, so its count is mixed in from other states, and its weight in the filled states depends much on the projection.", "r²SCAN puts the empty f levels of La too low, so their share of the lowest empty states can be too high.", "These states are calculated without spin–orbit coupling, which would split Se 4p.", "The remaining notes are on the crystal's structure and ground state.", "r²SCAN can choose the wrong magnetic order, or give one to a crystal that really has none.", "r²SCAN puts the magnetic metals Cr, Fe and Co too low in energy beside many of their compounds, so this crystal's energy above the hull may be too high."], "caution": "The crystal's structure or ground state is in some doubt; see the notes after the results.", "structure": {"cell": {"a": 9.788, "b": 16.989, "c": 7.098}, "sites": [["La", "2a", 0, 0.0502, 0], ["La", "2a", 0, 0.4495, 0.4634], ["La", "2a", 0, 0.5866, 0.9187], ["La", "2a", 0, 0.921, 0.4522], ["La", "4b", 0.1994, 0.8485, 0.9951], ["La", "4b", 0.2033, 0.6485, 0.4712], ["Cr", "2a", 0, 0.2472, 0.1423], ["Cr", "2a", 0, 0.2482, 0.6432], ["O", "2a", 0, 0.5837, 0.5856], ["O", "2a", 0, 0.9167, 0.115], ["Se", "2a", 0, 0.1253, 0.4111], ["Se", "2a", 0, 0.3727, 0.8497], ["Se", "2a", 0, 0.7198, 0.1937], ["Se", "2a", 0, 0.7809, 0.7022], ["Se", "4b", 0.1815, 0.3101, 0.3654], ["Se", "4b", 0.1825, 0.1893, 0.8953], ["Se", "4b", 0.2037, 0.5147, 0.1763], ["Se", "4b", 0.2086, 0.985, 0.7184]], "relaxed_in": "r²SCAN", "starting_structure": "a guess, made by putting other elements into a known structure and scaling its cell"}, "values": {"filled_shells": {"La 5d": {"electrons_per_atom": 1.4, "centre_eV": -3.51, "lower_mark_eV": -5.1, "upper_mark_eV": -1.9}, "La 4f": {"electrons_per_atom": 0.2, "centre_eV": -2.66, "lower_mark_eV": -4.7, "upper_mark_eV": -1.3}, "Cr 3d": {"electrons_per_atom": 4.7, "centre_eV": -2.09, "lower_mark_eV": -3.9, "upper_mark_eV": -0.6}, "O 2p": {"electrons_per_atom": 4.7, "centre_eV": -4.71, "lower_mark_eV": -5.2, "upper_mark_eV": -3.2}, "Se 4p": {"electrons_per_atom": 4.6, "centre_eV": -3.01, "lower_mark_eV": -4.5, "upper_mark_eV": -1.6}}, "shares_within_0.3_eV_of_the_valence_band_top_percent": {"Cr 3d": 53, "Se 4p": 33, "La 5d": 8, "La 4f": 3, "the rest": 4}, "shares_within_0.3_eV_of_the_conduction_band_bottom_percent": {"Cr 3d": 54, "Se 4p": 24, "La 5d": 11, "La 4f": 5, "the rest": 6}, "shares_of_the_highest_filled_state_percent": {"Cr 3d": 48, "Se 4p": 38, "La 5d": 7, "La 4f": 3, "the rest": 4}, "shares_of_the_lowest_empty_state_percent": {"Cr 3d": 56, "Se 4p": 20, "La 5d": 15, "La 4f": 4, "the rest": 5}}, "ground_state": {"method": "r²SCAN", "program": "our DFT code", "energy_above_hull_meV_per_atom": 25, "magnetic_order": "antiferromagnetic"}, "notes_on_the_results": {"notes": ["The remaining notes are on the crystal's structure and ground state.", "The crystal's relaxation began in space group P6_3mc with 24 atoms in the primitive cell, and didn't keep that symmetry.", "Against the structure on which the magnetic orders were first compared, the lowest one's relaxation shifts atoms by up to 0.22 Å.", "Without a U, the gap in r²SCAN of a compound with moments on an open d shell can be several times too narrow."]}, "run_times": {"this_property": ["Our DFT code, r²SCAN single point with density of states (48 atoms, 36 k-points, 192-point k-mesh for the density of states, spin-polarised): 30 min on 16 vCPUs (AMD EPYC)."]}}